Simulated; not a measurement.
{"formula": "Ag4MnCl7", "space_group": "P1", "property": "orbital make-up of the electronic states", "method": {"name": "r²SCAN+U (U = 1.7 eV on Mn), with Löwdin's projections of the states", "program": "our DFT code", "known_error": "In our tests on eleven compounds of Cr to Ni, VASP's U, which acts on other orbitals than our DFT code's, gave the d states 1 to 9 points more of the valence edge, in one made the lowest empty state another band's, and moved the d states' centre up by up to 0.4 eV and the anion's p down by up to 0.6 in the five where those were compared, while another choice of orbitals often changes a share by 10 to 60% of itself."}, "notes": ["Our DFT code projects the states on free atoms' orbitals, made orthogonal by Löwdin's method, and our own script averages over energy, so counts and shares are approximate.", "A shell's centre is the mean energy of the middle 80% of its filled states, over all its element's atoms, and its marks are the means around their 10% and 90% points. Its count includes its share of the bonds, so a formally empty shell has one too.", "Energies are from the Fermi level, and states are counted down to −12 eV, or −17 for Cl 3p. A shell may have gaps between its marks, so its centre is a mean and needn't be a level. Weight in a distant band can pull a mark far out, and the centre too.", "The U lowers the filled states of the shell that it acts on and raises the empty ones, so these figures depend on its size.", "Densities of states are of both spins, and are converged to about 5%, except beside narrow peaks and in dips. Those at the Fermi level are averaged over about 0.1 eV, so beside a steep edge they take in its tail.", "The rest of the states lies in shells that aren't named, such as most elements' outer s, or in no orbital, as between the atoms. Most metals' empty p shells aren't projected on, so their neighbours' counts and shares take in part of that weight.", "The remaining notes are on the crystal's structure and ground state.", "r²SCAN+U can choose the wrong magnetic order, or give one to a crystal that really has none."], "caution": "The crystal's structure or ground state is in some doubt; see the notes after the results.", "values": {"filled_shells": {"Ag 4d": {"electrons_per_atom": 9.8, "centre_eV": -2.36, "lower_mark_eV": -4.1, "upper_mark_eV": -0.9}, "Mn 3d": {"electrons_per_atom": 5.2, "centre_eV": -3.17, "lower_mark_eV": -4.5, "upper_mark_eV": -1.1}, "Cl 3p": {"electrons_per_atom": 5.6, "centre_eV": -2.9, "lower_mark_eV": -4.7, "upper_mark_eV": -0.7}}, "states_at_the_fermi_level_per_eV_per_atom": 0.47, "mean_states_per_eV_per_atom_in_ranges_from_the_fermi_level": {"−1.5 to 0 eV": 0.93, "−0.3 to 0 eV": 0.78, "0 to 0.3 eV": 0.29, "0 to 1.5 eV": 0.058}, "shares_at_the_fermi_level_percent": {"Cl 3p": 54, "Ag 4d": 39, "Mn 3d": 5, "the rest": 1}, "states_at_the_fermi_level_per_eV_per_atom_of_its_element": {"Ag 4d": 0.56, "Mn 3d": 0.29, "Cl 3p": 0.44}}, "structure": {"cell": {"a": 3.705, "b": 6.505, "c": 11.787, "alpha": 77.43, "beta": 84.74, "gamma": 74}, "sites": [["Ag", "1a", 0, 0, 0], ["Ag", "1a", 0.0042, 0.3875, 0.2288], ["Ag", "1a", 0.4451, 0.2704, 0.5738], ["Ag", "1a", 0.7077, 0.8276, 0.4044], ["Mn", "1a", 0.7182, 0.604, 0.8359], ["Cl", "1a", 0.0748, 0.0636, 0.4779], ["Cl", "1a", 0.1066, 0.8786, 0.7798], ["Cl", "1a", 0.3306, 0.3187, 0.8905], ["Cl", "1a", 0.3432, 0.5867, 0.3357], ["Cl", "1a", 0.6443, 0.6823, 0.0386], ["Cl", "1a", 0.6518, 0.1232, 0.189], ["Cl", "1a", 0.8083, 0.5188, 0.6284]], "relaxed_in": "r²SCAN+U (U = 1.7 eV on Mn)", "starting_structure": "a calculated one from the Alexandria database"}, "ground_state": {"method": "r²SCAN+U", "program": "our DFT code", "energy_above_hull_meV_per_atom": 22, "magnetic_order": "antiferromagnetic", "kind_of_order_is_decided_in_this_method": false}, "notes_on_the_results": {"notes": ["Within 1.5 eV of the Fermi level the density of states, per eV and atom and averaged over about 0.1 eV, is highest (1.55) at the lower end of that range. Within 1.5 eV of the Fermi level it is lowest (0.000) at the upper end of that range.", "The remaining notes are on the crystal's structure and ground state.", "The crystal's relaxation began in space group Cm with 12 atoms in the primitive cell, and didn't keep that symmetry.", "The magnetic order is undecided, since the lowest states are too close to rank with confidence.", "The electrons with a U may settle in several states, and this is the lowest that a search found in this cell.", "The ground state's Fermi level lies about 0.2 eV below a gap of about 2.5 eV, with 2 holes between them for every 24 atoms.", "The crystal comes out as a metal with its U, which suits insulators: a U favours moments, and an order of charges or orbitals that would open a gap can be missed."]}, "run_times": {"this_property": ["Our DFT code, r²SCAN+U single point with density of states (24 atoms, 180 k-points, 594-point k-mesh for the density of states, spin-polarised): 21 min on 16 vCPUs (Intel Xeon)."]}}